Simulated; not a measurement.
{"formula": "Ce4RuAt5", "space_group": "C2/m", "property": "orbital make-up of the electronic states", "method": {"name": "r²SCAN+rVV10, with Löwdin's projections of the states", "program": "our DFT code", "known_error": "In our tests on 61 crystals, our DFT code and VASP agreed within 0.05 eV on a centre and 1 point on a share nine times in ten, but another choice of orbitals often changes a share by 10 to 60% of itself, and typically moves a centre by 0.1 eV, or by 0.3 for an early metal's d and 0.7 for a metal's p."}, "notes": ["Our DFT code projects the states on free atoms' orbitals, made orthogonal by Löwdin's method, and our own script averages over energy, so counts and shares are approximate.", "A shell's centre is the mean energy of the middle 80% of its filled states, over all its element's atoms, and its marks are the means around their 10% and 90% points. Its count includes its share of the bonds, so a formally empty shell has one too.", "Energies are from the valence-band top, and states are counted down to −12 eV, or −17 for Ce 5d and At 6p. A shell may have gaps between its marks, so its centre is a mean and needn't be a level. Weight in a distant band can pull a mark far out, and the centre too.", "The shares of the highest filled and the lowest empty state are means over any states that are degenerate with them. Those within 0.3 eV can differ, since a flatter band nearby can outweigh that state.", "The rest of the states lies in shells that aren't named, such as most elements' outer s, or in no orbital, as between the atoms. Most metals' empty p shells aren't projected on, so their neighbours' counts and shares take in part of that weight.", "The d shell of Ce is wide enough to take in part of the neighbours' states, so its weight in the filled states can be too high.", "These states are calculated without spin–orbit coupling, which would split At 6p and Ce 4f.", "The remaining notes are on the crystal's structure and ground state.", "Nearly all the compounds of At from which the hull is built are copies of like elements' compounds, so a missing competing phase is likelier than usual.", "r²SCAN leaves the 4f electron of trivalent Ce at the Fermi level, which can make an insulator a metal. A partly filled 4f shell has several states in r²SCAN, and a calculation can end in one that is up to 0.1 eV per atom above the lowest. Spin–orbit coupling, left out unless a result names it, is strong in At. In our r²SCAN tests it raised four astatides' formation energies by 0.2 eV per At atom, lowered KAtF₄'s by as much, and narrowed the astatides' gaps by up to 0.9 eV.", "Beside the open 4f shell of trivalent Ce, Eu or Yb, the gap in r²SCAN+rVV10 usually opens at the 4f levels, and was 4 to 8 times too narrow in our tests on five oxides.", "r²SCAN+rVV10 can choose the wrong magnetic order, or give one to a crystal that really has none."], "caution": "The crystal's structure or ground state is in some doubt; see the notes after the results.", "values": {"filled_shells": {"Ce 5d": {"electrons_per_atom": 2.0, "centre_eV": -2.56, "lower_mark_eV": -6.1, "upper_mark_eV": -0.3}, "Ce 4f": {"electrons_per_atom": 1.2, "centre_eV": -0.49, "lower_mark_eV": -2.0, "upper_mark_eV": -0.3}, "Ru 4d": {"electrons_per_atom": 7.3, "centre_eV": -2.25, "lower_mark_eV": -2.8, "upper_mark_eV": -1.7}, "At 6p": {"electrons_per_atom": 5.2, "centre_eV": -3.97, "lower_mark_eV": -5.0, "upper_mark_eV": -3.0}}, "shares_within_0.3_eV_of_the_valence_band_top_percent": {"Ce 4f": 59, "Ce 5d": 28, "At 6p": 4, "Ru 4d": 1, "the rest": 7}, "shares_within_0.3_eV_of_the_conduction_band_bottom_percent": {"Ce 4f": 56, "Ce 5d": 34, "At 6p": 3, "Ru 4d": 1, "the rest": 6}, "shares_of_the_highest_filled_state_percent": {"Ce 5d": 54, "Ce 4f": 23, "At 6p": 7, "Ru 4d": 2, "the rest": 13}, "shares_of_the_lowest_empty_state_percent": {"Ce 5d": 65, "Ce 4f": 19, "At 6p": 7, "Ru 4d": 1, "the rest": 8}}, "structure": {"cell": {"a": 19.76, "b": 4.381, "c": 9.245, "beta": 103.64}, "sites": [["Ce", "4i", 0.138, 0, 0.0706], ["Ce", "4i", 0.5005, 0, 0.2081], ["Ru", "2a", 0, 0, 0], ["At", "2c", 0, 0, 0.5], ["At", "4i", 0.326, 0, 0.1801], ["At", "4i", 0.3278, 0, 0.6496]], "relaxed_in": "r²SCAN+rVV10", "starting_structure": "a guess, made by putting other elements into another crystal's structure, with its cell estimated from like compounds, by learned potentials and a fit to DFT's volumes"}, "ground_state": {"method": "r²SCAN+rVV10", "program": "our DFT code", "energy_above_hull_meV_per_atom": 0, "magnetic_order": "antiferromagnetic"}, "notes_on_the_results": {"notes": ["The remaining notes are on the crystal's structure and ground state.", "The crystal's strongest bonds, judged by their lengths, formed layers before its relaxation, and now form a three-dimensional network.", "Two compounds that might be among its lowest competing phases, Ce₃RuAt₃ (structure by analogy, space group P2_1/m, with 14 atoms in its primitive cell) and Ce₆RuAt₁₀ (structure by analogy, space group P-1, with 17 atoms in its primitive cell), went uncalculated, so the energy above the hull may be too low.", "Relaxing the crystal in its magnetic order failed or led to another order, so its structure is not its own minimum.", "A further run with spin–orbit coupling ended with markedly other moments than the ground state's, which may or may not be the coupling's doing."]}, "run_times": {"this_property": ["Our DFT code, r²SCAN+rVV10 single point with density of states, with its SCF unconverged (20 atoms, 48 k-points, 294-point k-mesh for the density of states, spin-polarised): 17 min on 16 vCPUs (Intel Xeon).", "Our DFT code, r²SCAN+rVV10 single point with density of states (20 atoms, 48 k-points, 294-point k-mesh for the density of states, spin-polarised): 86 min on 32 vCPUs (Intel Xeon).", "Together these used 50 vCPU-hours."]}}